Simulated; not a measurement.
{"formula": "Ti2Mn2Co2GeSi", "space_group": "P-4m2", "property": "orbital make-up of the electronic states", "method": {"name": "r²SCAN, with Löwdin's projections of the states", "program": "our DFT code", "known_error": "In our tests on 61 crystals, our DFT code and VASP agreed within 0.05 eV on a centre and 1 point on a share nine times in ten, but another choice of orbitals often changes a share by 10 to 60% of itself, and typically moves a centre by 0.1 eV, or by 0.3 for an early metal's d and 0.7 for a metal's p."}, "notes": ["Our DFT code projects the states on free atoms' orbitals, made orthogonal by Löwdin's method, and our own script averages over energy, so counts and shares are approximate.", "A shell's centre is the mean energy of the middle 80% of its filled states, over all its element's atoms, and its marks are the means around their 10% and 90% points. Its count includes its share of the bonds, so a formally empty shell has one too.", "Energies are from the valence-band top, and states are counted down to −12 eV, or −17 for Ti 3d, Ge 4s, Ge 4p and Si 3p. A shell may have gaps between its marks, so its centre is a mean and needn't be a level. Weight in a distant band can pull a mark far out, and the centre too.", "The shares of the highest filled and the lowest empty state are means over any states that are degenerate with them. Those within 0.3 eV can differ, since a flatter band nearby can outweigh that state.", "The rest of the states lies in shells that aren't named, such as most elements' outer s, or in no orbital, as between the atoms. Most metals' empty p shells aren't projected on, so their neighbours' counts and shares take in part of that weight.", "The remaining notes are on the crystal's structure and ground state.", "r²SCAN puts the magnetic metals Cr, Fe and Co too low in energy beside many of their compounds, so one that has been made can seem unstable, most of all where that element is among its competing phases.", "In an intermetallic compound, boride, carbide or silicide of a transition metal, the gap in r²SCAN can be too wide as well as too narrow."], "values": {"filled_shells": {"Ti 3d": {"electrons_per_atom": 3.0, "centre_eV": -2.52, "lower_mark_eV": -5.5, "upper_mark_eV": -0.9}, "Mn 3d": {"electrons_per_atom": 6.2, "centre_eV": -1.41, "lower_mark_eV": -3.9, "upper_mark_eV": -0.6}, "Co 3d": {"electrons_per_atom": 8.0, "centre_eV": -2.32, "lower_mark_eV": -4.0, "upper_mark_eV": -1.0}, "Ge 4s": {"electrons_per_atom": 1.3, "centre_eV": -10.21, "lower_mark_eV": -11.2, "upper_mark_eV": -6.5}, "Ge 4p": {"electrons_per_atom": 3.2, "centre_eV": -4.49, "lower_mark_eV": -6.2, "upper_mark_eV": -2.1}, "Si 3p": {"electrons_per_atom": 3.1, "centre_eV": -4.41, "lower_mark_eV": -6.1, "upper_mark_eV": -2.1}}, "shares_within_0.3_eV_of_the_valence_band_top_percent": {"Mn 3d": 40, "Co 3d": 30, "Ti 3d": 19, "Si 3p": 1, "Ge 4p": 1, "the rest": 8}, "shares_within_0.3_eV_of_the_conduction_band_bottom_percent": {"Co 3d": 47, "Mn 3d": 23, "Ti 3d": 20, "Ge 4p": 2, "Si 3p": 2, "the rest": 5}, "shares_of_the_highest_filled_state_percent": {"Ti 3d": 29, "Mn 3d": 29, "Co 3d": 29, "Si 3p": 1, "Ge 4p": 1, "the rest": 11}, "shares_of_the_lowest_empty_state_percent": {"Co 3d": 63, "Ti 3d": 20, "Ge 4p": 4, "Mn 3d": 3, "Si 3p": 3, "the rest": 8}}, "structure": {"cell": {"a": 4.045, "c": 5.727}, "sites": [["Ti", "1a", 0, 0, 0], ["Ti", "1c", 0.5, 0.5, 0.5], ["Mn", "2g", 0, 0.5, 0.2541], ["Co", "2g", 0, 0.5, 0.7451], ["Ge", "1b", 0.5, 0.5, 0], ["Si", "1d", 0, 0, 0.5]], "relaxed_in": "r²SCAN", "starting_structure": "a calculated one from the Open Quantum Materials Database"}, "ground_state": {"method": "r²SCAN", "program": "our DFT code", "energy_above_hull_meV_per_atom": 147, "magnetic_order": "none"}, "run_times": {"this_property": ["Our DFT code, r²SCAN single point with density of states (8 atoms, 245 k-points, 1,960-point k-mesh for the density of states): 49 s on 4 vCPUs (AMD EPYC)."]}}